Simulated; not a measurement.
{"formula": "Sr3CaS4", "space_group": "P4/mmm", "property": "effective masses", "method": {"name": "r²SCAN+rVV10 without spin–orbit coupling or phonons, as the bare bands' conductivity masses, averaged over each edge's carriers at 300 K", "program": "The DFT code and BoltzTraP2 26.3.1", "known_error": "In our tests against HSE06 with spin–orbit coupling, r²SCAN's mean masses were 8% off for the electrons of 12 semiconductors and 13% off for the holes of nine, which were mostly too light."}, "notes": ["A carrier's mass is the harmonic mean over directions.", "The distance to the next band is the least at one k-point, among the states within 0.1 eV of the edge.", "Spin–orbit coupling splits a degenerate valence top, and can make the holes' density-of-states mass lighter.", "The remaining notes are on the crystal's structure and ground state.", "The gap in r²SCAN+rVV10 is typically 20 to 30% too narrow, by our tests."], "values": {"electron_mass_mₑ": 0.42, "electron_masses_by_direction_mₑ": {"in the ab plane": 0.41, "along c": 0.44}, "electron_density_of_states_mass_mₑ": 0.96, "effective_density_of_conduction_states_at_300_K_per_cm3": 2.4e+19, "conduction_bottom_at": "Γ", "distance_to_the_next_conduction_band_eV": 0.0, "hole_mass_mₑ": 0.93, "hole_masses_by_direction_mₑ": {"in the ab plane": 0.9, "along c": 1.0}, "hole_density_of_states_mass_mₑ": 1.9, "effective_density_of_valence_states_at_300_K_per_cm3": 6.8e+19, "valence_top_at": "Γ", "distance_to_the_next_valence_band_eV": 0.0}, "structure": {"cell": {"a": 4.203, "c": 11.861}, "sites": [["Sr", "1a", 0, 0, 0], ["Sr", "2h", 0.5, 0.5, 0.2536], ["Ca", "1b", 0, 0, 0.5], ["S", "1c", 0.5, 0.5, 0], ["S", "1d", 0.5, 0.5, 0.5], ["S", "2g", 0, 0, 0.2566]], "relaxed_in": "r²SCAN+rVV10", "starting_structure": "a calculated one from the Open Quantum Materials Database"}, "ground_state": {"method": "r²SCAN+rVV10", "program": "dft", "energy_above_hull_meV_per_atom": 19, "magnetic_order": "none"}, "notes_on_the_results": {"notes": ["Two bands meet at the valence top, to within 5 meV."]}, "run_times": {"this_property": ["r²SCAN+rVV10 single point with band energies (8 atoms, 50 k-points, bands at 40 k-points): 6 s on 4 vCPUs (AMD EPYC).", "r²SCAN+rVV10 single point with band energies, 5 runs (8 atoms, 50 k-points): from 7 s (bands at 248 k-points) to 12 s (bands at 130 k-points) on 16 vCPUs (AMD EPYC), summing to 47 s.", "BoltzTraP2, band interpolation and Boltzmann transport (8 atoms, 9 bands, 640 irreducible k-points): 14 s on 4 vCPUs (Intel Xeon).", "Together these used 14 vCPU-minutes."]}}